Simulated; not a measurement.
{"formula": "YFe2B2", "space_group": "I4/mmm", "property": "pair of antisites", "of": {"defect": "B and Fe on each other's sites", "charge": 0}, "method": {"name": "r²SCAN supercell, relaxed in a fixed cell", "program": "dft", "known_error": "It wasn't checked against measurement; in our tests larger cells changed it by up to 0.52 eV, and may change it by more where the two atoms aren't neighbours or leave their sites."}, "notes": ["Two nearby atoms of unlike elements, from among B, Fe and Y, were exchanged in a ferromagnetic supercell of 60 atoms that repeats every 9.8 Å, and all atoms were relaxed in the fixed cell.", "The remaining notes are on the crystal's structure and ground state.", "r²SCAN puts the magnetic metals Cr, Fe and Co too low in energy beside many of their compounds, so one that has been made can seem unstable, most of all where that element is among its competing phases.", "r²SCAN can give a metal moments that are too large, or that the real one lacks, and can choose the wrong order."], "caution": "The crystal's structure or ground state is in some doubt; see the notes after the results.", "values": {"energy_to_exchange_two_nearby_atoms_eV": 3.05}, "structure": {"cell": {"a": 3.461, "c": 9.954}, "sites": [["Y", "2a", 0, 0, 0], ["Fe", "4d", 0, 0.5, 0.25], ["B", "4e", 0, 0, 0.3667]], "relaxed_in": "r²SCAN", "starting_structure": "a calculated one from the Materials Project"}, "ground_state": {"method": "r²SCAN", "program": "dft", "energy_above_hull_meV_per_atom": 48, "magnetic_order": "ferromagnetic", "kind_of_order_is_decided_in_this_method": false}, "notes_on_the_results": {"notes": ["The cheapest pair that stays exchanged is B–Fe (2.08 Å), whose exchange takes 3.05 eV.", "The mean distance to the atoms that were nearest to each site goes from 2.08 to 2.30 Å with Fe on B's site (1 B and 3 Fe) and from 2.08 to 2.02 Å with B on Fe's site (1 Fe and 3 B, which end at 1.91 to 2.33 Å). The only distance that shortens by 0.4 Å or more, to under 3.6 Å, is B–Fe, from 2.65 to 2.25 Å.", "The exchanged atoms' moments: Fe +2.1 μB, against +1.7 on its own site. Each is counted in a sphere whose size follows the atom's shortest bond, so part of a change can come from that. It changes the crystal's net moment by −0.78 μB.", "A learned potential (PET-OMat) gave DFT its first guesses, and found no other low minimum by pushing the atoms around this pair, leaving aside any in which it goes back. Also relaxed: B–Y (3.65 Å) from its first guess, 6.93 eV higher; B–Y (3.65 Å) from a pushed guess, 7.84 eV higher. Part of that comparison is only on the relaxation's coarser k-points. B–Y (2.78 Å) doesn't count, since on relaxing one of the two atoms goes back to its own site. A further pair was relaxed only with that potential, which puts Fe–Y (3.03 Å) higher, though it can misrank them.", "The remaining notes are on the crystal's structure and ground state.", "Learned potentials relaxed some other structures of this formula and put them higher, and DFT didn't calculate them, so one may still be lower.", "The magnetic order is undecided, since the lowest states are too close to rank with confidence."]}, "run_times": {"this_property": ["The learned potential PET-OMat, relaxations of a supercell with an antisite pair, 2 runs (60 atoms): 33 s (3 defect positions) and 41 s (1 defect position) on 16 vCPUs.", "r²SCAN relaxation in a fixed cell, 6 runs (60 atoms, 3×3×3 k-mesh, spin-polarised): from 2.3 min (5 steps) to 7.8 min (19 steps) on 16 vCPUs (Intel Xeon), summing to 24 min.", "r²SCAN single point, 4 runs (spin-polarised): from 62 s (5 atoms, 2,400 k-points) to 13 min (60 atoms, 200 k-points) on 16 vCPUs (Intel Xeon), summing to 24 min.", "r²SCAN single point (5 atoms, 324 k-points, spin-polarised): 13 s on 4 vCPUs (Intel Xeon).", "Together these used 13 vCPU-hours.", "Its runs, timed or not, include those on the perfect crystal."]}}